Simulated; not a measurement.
{"formula": "C8H12FeK2N12", "space_group": "R-3", "property": "infrared spectrum", "method": {"name": "r²SCAN+rVV10, from the harmonic vibrations at Γ and the Born charges, with the response to a field in r²SCAN", "program": "dft", "known_error": "In our tests of r²SCAN on 200 measured infrared and Raman lines of 41 crystals, half of the frequencies were within 1.6% and nine in ten within 7%, soft ones worst, but no intensity was compared with a measurement."}, "notes": ["By symmetry, the optical modes are 17Ag + 17Eg, seen in Raman spectra alone; and 17Au + 17Eu, seen in infrared spectra alone.", "Only a few kinds of bond are examined in naming a mode's motion, so it may also stretch others.", "The lines are at their harmonic, transverse frequencies. Stability away from Γ wasn't calculated. Intensities are areas, averaged over directions and for a mole of the formula as it's written. A relative one has the largest as 100, and is null where symmetry forbids the line. Brackets give the direction of the field that is absorbed. Only the main shares of the kinetic energy are given.", "Harmonic stretches of bonds to H lie several per cent above the real ones.", "The remaining notes are on the crystal's structure and ground state.", "The gap in r²SCAN+rVV10 is typically 20 to 30% too narrow, by our tests."], "values": {"infrared_active_lines": 34, "strongest_line_cm-1": 3379, "its_intensity_km_per_mol": 5302, "total_intensity_km_per_mol": 18460, "highest_polar_longitudinal_frequency_cm-1": 3643, "lines": [{"frequency_cm-1": 50, "symmetry": "Ag", "relative_intensity": null, "raman_active": true, "kinetic_energy": "N 74%, C 19%", "motion": "shifts CH₆N₃ groups"}, {"frequency_cm-1": 53, "symmetry": "Eg", "relative_intensity": null, "raman_active": true, "kinetic_energy": "N 72%, C 17%"}, {"frequency_cm-1": 55, "symmetry": "Au (∥ c)", "relative_intensity": 0, "raman_active": false, "kinetic_energy": "N 61%, C 21%", "motion": "shifts CH₆N₃ groups"}, {"frequency_cm-1": 62, "symmetry": "Eu (⊥ c)", "relative_intensity": 0, "raman_active": false, "kinetic_energy": "N 65%, K 17%"}, {"frequency_cm-1": 84, "symmetry": "Eg", "relative_intensity": null, "raman_active": true, "kinetic_energy": "N 86%", "motion": "turns CH₆N₃ groups"}, {"frequency_cm-1": 90, "symmetry": "Eu (⊥ c)", "relative_intensity": 0, "raman_active": false, "kinetic_energy": "N 64%, K 16%"}, {"frequency_cm-1": 93, "symmetry": "Au (∥ c)", "relative_intensity": 0, "raman_active": false, "kinetic_energy": "N 75%", "motion": "turns CH₆N₃ groups"}, {"frequency_cm-1": 98, "symmetry": "Ag", "relative_intensity": null, "raman_active": true, "kinetic_energy": "N 73%"}, {"frequency_cm-1": 114, "symmetry": "Ag", "relative_intensity": null, "raman_active": true, "kinetic_energy": "N 49%, K 40%"}, {"frequency_cm-1": 114, "symmetry": "Eg", "relative_intensity": null, "raman_active": true, "kinetic_energy": "K 92%"}, {"frequency_cm-1": 120, "symmetry": "Eu (⊥ c)", "relative_intensity": 0, "raman_active": false, "kinetic_energy": "N 84%", "motion": "shifts CN groups"}, {"frequency_cm-1": 122, "symmetry": "Eg", "relative_intensity": null, "raman_active": true, "kinetic_energy": "N 79%, C 17%", "motion": "shifts CN groups"}, {"frequency_cm-1": 139, "symmetry": "Eu (⊥ c)", "relative_intensity": 5, "raman_active": false, "kinetic_energy": "K 46%, N 20%, Fe 19%"}, {"frequency_cm-1": 145, "symmetry": "Ag", "relative_intensity": null, "raman_active": true, "kinetic_energy": "K 52%, N 43%"}, {"frequency_cm-1": 147, "symmetry": "Au (∥ c)", "relative_intensity": 3, "raman_active": false, "kinetic_energy": "N 58%, K 36%"}, {"frequency_cm-1": 161, "symmetry": "Au (∥ c)", "relative_intensity": 1, "raman_active": false, "kinetic_energy": "K 35%, N 34%, Fe 21%"}, {"frequency_cm-1": 193, "symmetry": "Eu (⊥ c)", "relative_intensity": 9, "raman_active": false, "kinetic_energy": "N 83%"}, {"frequency_cm-1": 197, "symmetry": "Ag", "relative_intensity": null, "raman_active": true, "kinetic_energy": "N 74%, C 16%", "motion": "shifts CN groups"}, {"frequency_cm-1": 197, "symmetry": "Eg", "relative_intensity": null, "raman_active": true, "kinetic_energy": "N 82%", "motion": "shifts CN groups"}, {"frequency_cm-1": 201, "symmetry": "Au (∥ c)", "relative_intensity": 0, "raman_active": false, "kinetic_energy": "N 79%"}, {"frequency_cm-1": 366, "symmetry": "Eg", "relative_intensity": null, "raman_active": true, "kinetic_energy": "C 76%, N 23%", "motion": "turns CN groups"}, {"frequency_cm-1": 370, "symmetry": "Ag", "relative_intensity": null, "raman_active": true, "kinetic_energy": "C 73%, N 26%", "motion": "turns CN groups"}, {"frequency_cm-1": 391, "symmetry": "Ag", "relative_intensity": null, "raman_active": true, "kinetic_energy": "H 88%", "motion": "bends CH₆N₃ groups"}, {"frequency_cm-1": 392, "symmetry": "Au (∥ c)", "relative_intensity": 10, "raman_active": false, "kinetic_energy": "H 87%", "motion": "bends CH₆N₃ groups"}, {"frequency_cm-1": 413, "symmetry": "Eg", "relative_intensity": null, "raman_active": true, "kinetic_energy": "N 40%, H 31%, C 29%", "motion": "shifts CN groups"}, {"frequency_cm-1": 426, "symmetry": "Ag", "relative_intensity": null, "raman_active": true, "kinetic_energy": "N 54%, C 41%", "motion": "shifts CN groups"}, {"frequency_cm-1": 432, "symmetry": "Eu (⊥ c)", "relative_intensity": 0, "raman_active": false, "kinetic_energy": "H 57%, N 19%, C 18%", "motion": "bends CH₆N₃ groups"}, {"frequency_cm-1": 441, "symmetry": "Eg", "relative_intensity": null, "raman_active": true, "kinetic_energy": "H 55%, N 30%, C 15%", "motion": "bends CH₆N₃ groups"}, {"frequency_cm-1": 447, "symmetry": "Eu (⊥ c)", "relative_intensity": 0, "raman_active": false, "kinetic_energy": "C 30%, N 29%, H 29%"}, {"frequency_cm-1": 448, "symmetry": "Au (∥ c)", "relative_intensity": 0, "raman_active": false, "kinetic_energy": "C 46%, N 32%, Fe 16%", "motion": "shifts CN groups"}, {"frequency_cm-1": 506, "symmetry": "Eu (⊥ c)", "relative_intensity": 0, "raman_active": false, "kinetic_energy": "C 86%", "motion": "turns CN groups"}, {"frequency_cm-1": 510, "symmetry": "Au (∥ c)", "relative_intensity": 0, "raman_active": false, "kinetic_energy": "C 88%", "motion": "turns CN groups"}, {"frequency_cm-1": 524, "symmetry": "Eu (⊥ c)", "relative_intensity": 2, "raman_active": false, "kinetic_energy": "N 48%, H 41%", "motion": "bends CH₆N₃ groups"}, {"frequency_cm-1": 526, "symmetry": "Eg", "relative_intensity": null, "raman_active": true, "kinetic_energy": "N 48%, H 41%", "motion": "bends CH₆N₃ groups"}, {"frequency_cm-1": 540, "symmetry": "Ag", "relative_intensity": null, "raman_active": true, "kinetic_energy": "C 89%", "motion": "turns CN groups"}, {"frequency_cm-1": 543, "symmetry": "Eg", "relative_intensity": null, "raman_active": true, "kinetic_energy": "C 89%", "motion": "turns CN groups"}, {"frequency_cm-1": 547, "symmetry": "Au (∥ c)", "relative_intensity": 13, "raman_active": false, "kinetic_energy": "H 90%", "motion": "bends CH₆N₃ groups"}, {"frequency_cm-1": 621, "symmetry": "Eu (⊥ c)", "relative_intensity": 5, "raman_active": false, "kinetic_energy": "C 57%, Fe 34%"}, {"frequency_cm-1": 622, "symmetry": "Au (∥ c)", "relative_intensity": 3, "raman_active": false, "kinetic_energy": "C 57%, Fe 36%"}, {"frequency_cm-1": 624, "symmetry": "Ag", "relative_intensity": null, "raman_active": true, "kinetic_energy": "H 83%", "motion": "bends CH₆N₃ groups"}, {"frequency_cm-1": 719, "symmetry": "Eu (⊥ c)", "relative_intensity": 0, "raman_active": false, "kinetic_energy": "H 94%", "motion": "bends CH₆N₃ groups"}, {"frequency_cm-1": 724, "symmetry": "Au (∥ c)", "relative_intensity": 0, "raman_active": false, "kinetic_energy": "C 77%", "motion": "bends CH₆N₃ groups"}, {"frequency_cm-1": 732, "symmetry": "Ag", "relative_intensity": null, "raman_active": true, "kinetic_energy": "C 75%", "motion": "bends CH₆N₃ groups"}, {"frequency_cm-1": 733, "symmetry": "Eg", "relative_intensity": null, "raman_active": true, "kinetic_energy": "H 96%", "motion": "bends CH₆N₃ groups"}, {"frequency_cm-1": 1026, "symmetry": "Au (∥ c)", "relative_intensity": 0, "raman_active": false, "kinetic_energy": "N 77%, H 22%", "motion": "stretches C–N symmetrically"}, {"frequency_cm-1": 1026, "symmetry": "Ag", "relative_intensity": null, "raman_active": true, "kinetic_energy": "N 78%, H 22%", "motion": "stretches C–N symmetrically"}, {"frequency_cm-1": 1071, "symmetry": "Ag", "relative_intensity": null, "raman_active": true, "kinetic_energy": "H 79%, N 20%", "motion": "bends CH₆N₃ groups"}, {"frequency_cm-1": 1072, "symmetry": "Au (∥ c)", "relative_intensity": 0, "raman_active": false, "kinetic_energy": "H 78%, N 21%", "motion": "bends CH₆N₃ groups"}, {"frequency_cm-1": 1144, "symmetry": "Eg", "relative_intensity": null, "raman_active": true, "kinetic_energy": "H 65%, N 33%", "motion": "bends CH₆N₃ groups"}, {"frequency_cm-1": 1144, "symmetry": "Eu (⊥ c)", "relative_intensity": 2, "raman_active": false, "kinetic_energy": "H 65%, N 33%", "motion": "bends CH₆N₃ groups"}, {"frequency_cm-1": 1569, "symmetry": "Eg", "relative_intensity": null, "raman_active": true, "kinetic_energy": "H 72%, C 26%", "motion": "bends CH₆N₃ groups"}, {"frequency_cm-1": 1572, "symmetry": "Eu (⊥ c)", "relative_intensity": 0, "raman_active": false, "kinetic_energy": "H 73%, C 24%", "motion": "bends CH₆N₃ groups"}, {"frequency_cm-1": 1650, "symmetry": "Ag", "relative_intensity": null, "raman_active": true, "kinetic_energy": "H 88%", "motion": "bends CH₆N₃ groups"}, {"frequency_cm-1": 1652, "symmetry": "Au (∥ c)", "relative_intensity": 0, "raman_active": false, "kinetic_energy": "H 88%", "motion": "bends CH₆N₃ groups"}, {"frequency_cm-1": 1679, "symmetry": "Eu (⊥ c)", "relative_intensity": 51, "raman_active": false, "kinetic_energy": "C 44%, H 28%, N 28%", "motion": "stretches C–N antisymmetrically"}, {"frequency_cm-1": 1682, "symmetry": "Eg", "relative_intensity": null, "raman_active": true, "kinetic_energy": "C 42%, H 30%, N 28%", "motion": "stretches C–N antisymmetrically"}, {"frequency_cm-1": 2090, "symmetry": "Eu (⊥ c)", "relative_intensity": 46, "raman_active": false, "kinetic_energy": "C 55%, N 45%", "motion": "stretches C–N"}, {"frequency_cm-1": 2093, "symmetry": "Au (∥ c)", "relative_intensity": 22, "raman_active": false, "kinetic_energy": "C 55%, N 45%", "motion": "stretches C–N"}, {"frequency_cm-1": 2109, "symmetry": "Eg", "relative_intensity": null, "raman_active": true, "kinetic_energy": "C 56%, N 44%", "motion": "stretches C–N"}, {"frequency_cm-1": 2156, "symmetry": "Ag", "relative_intensity": null, "raman_active": true, "kinetic_energy": "C 56%, N 44%", "motion": "stretches C–N"}, {"frequency_cm-1": 3378, "symmetry": "Eg", "relative_intensity": null, "raman_active": true, "kinetic_energy": "H 95%", "motion": "stretches N–H"}, {"frequency_cm-1": 3379, "symmetry": "Eu (⊥ c)", "relative_intensity": 100, "raman_active": false, "kinetic_energy": "H 95%", "motion": "stretches N–H"}, {"frequency_cm-1": 3407, "symmetry": "Au (∥ c)", "relative_intensity": 2, "raman_active": false, "kinetic_energy": "H 94%", "motion": "stretches N–H"}, {"frequency_cm-1": 3413, "symmetry": "Ag", "relative_intensity": null, "raman_active": true, "kinetic_energy": "H 94%", "motion": "stretches N–H"}, {"frequency_cm-1": 3630, "symmetry": "Eg", "relative_intensity": null, "raman_active": true, "kinetic_energy": "H 92%", "motion": "stretches N–H"}, {"frequency_cm-1": 3631, "symmetry": "Eu (⊥ c)", "relative_intensity": 69, "raman_active": false, "kinetic_energy": "H 92%", "motion": "stretches N–H"}, {"frequency_cm-1": 3631, "symmetry": "Au (∥ c)", "relative_intensity": 1, "raman_active": false, "kinetic_energy": "H 92%", "motion": "stretches N–H"}, {"frequency_cm-1": 3634, "symmetry": "Ag", "relative_intensity": null, "raman_active": true, "kinetic_energy": "H 92%", "motion": "stretches N–H"}]}, "structure": {"cell": {"a": 8.243, "c": 20.991}, "sites": [["K", "6c", 0, 0, 0.1787], ["Fe", "3a", 0, 0, 0], ["C", "6c", 0, 0, 0.4119], ["C", "18f", 0.0711, 0.2125, 0.9484], ["N", "18f", 0.0083, 0.5616, 0.4183], ["N", "18f", 0.0316, 0.1749, 0.4127], ["H", "18f", 0.0501, 0.5492, 0.0782], ["H", "18f", 0.0741, 0.8, 0.5956]], "relaxed_in": "r²SCAN+rVV10", "starting_structure": "a calculated one from the Materials Cloud three-dimensional crystals database, as copied in the data set Massive Atomic Diversity"}, "ground_state": {"method": "r²SCAN+rVV10", "program": "dft", "energy_above_hull_meV_per_atom": 56, "magnetic_order": "none"}, "notes_on_the_results": {"notes": ["The Born charges, as means over directions and each element's atoms, are 1.28 for K, −2.34 for Fe, 0.97 for C, −1.12 for N and 0.45 for H. A line's dipole needn't follow from the mean Born charges, since their principal values run from 0.19 to 2.26 for C, from −2.12 to −0.55 for N and from 0.17 to 1.06 for H."]}, "run_times": {"this_property": ["r²SCAN+rVV10 finite-difference Γ-point phonons with their ground state (35 atoms, 3×3×3 k-mesh): 3.5 min on 16 vCPUs (Intel Xeon).", "r²SCAN DFPT permittivity and Born charges with their ground state (35 atoms, 3×3×3 k-mesh, further k-points of its own for the field's response): 14 s on 16 vCPUs (AMD EPYC).", "Together these used 60 vCPU-minutes."]}}